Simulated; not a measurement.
{"formula": "NpBr6Cl", "space_group": "C2/m", "property": "Mössbauer parameters", "of": {"nucleus": "237Np"}, "method": {"name": "r²SCAN+rVV10", "program": "dft", "known_error": "In our tests its isomer shifts missed 6 measured ones by 6 mm/s on average, of a range of 92."}, "notes": ["The parameters are for atoms at rest. They are calculated with harder PAW data than usual. Velocities are for the γ ray of 59.54 keV. The coupling is eQVzz, for the ground level's tabulated quadrupole moment Q of +3886 mb (Stone, IAEA, INDC(NDS)-0833, 2021).", "The isomer shift is against NpAl₂, from the density at the nucleus by a straight line that is fitted to the measured shifts of 6 sites. So few sites, of which only one is in a metal, make the known error itself unsure. The one of Np(VI) was missed by 16 mm/s when it was left out of the fit. We haven't compared this nucleus's calculated couplings with measured ones.", "Spin–orbit coupling is left out, which can move the gradients at and beside Np. In our tests it moved some heavy elements' by next to nothing, and Bi's in Bi₂Se₃ by over half.", "The gradients are those of the magnetic state, whose order, uneven filling of the orbitals or slight distortion can give a site a gradient or an asymmetry that the structure's symmetry forbids.", "The remaining notes are on the crystal's structure and ground state.", "A partly filled 5f shell has several states in r²SCAN, and a calculation can end in one that is up to 0.1 eV per atom above the lowest, with another gap and another ranking of the magnetic orders.", "The ground state's moments on neptunium are the spins alone, without the orbital moments that spin–orbit coupling brings. The real moments on neptunium, and their order, may be quite different, or they may vanish.", "r²SCAN puts the filled 5f levels of neptunium too high and the empty ones too low, so the real gap may be much wider than r²SCAN's, as it was by 1.5 to 2 eV in our tests of three dioxides.", "r²SCAN+rVV10 can choose the wrong magnetic order, or give one to a crystal that really has none."], "structure": {"cell": {"a": 12.427, "b": 10.212, "c": 5.328, "beta": 115.31}, "sites": [["Np", "2a", 0, 0, 0], ["Br", "4i", 0.469, 0, 0.677], ["Br", "8j", 0.1642, 0.182, 0.1614], ["Cl", "2c", 0, 0, 0.5]], "relaxed_in": "r²SCAN+rVV10", "starting_structure": "a calculated one from the Alexandria database"}, "values": {"sites": {"Np": {"isomer_shift_mm_per_s": -17, "quadrupole_coupling_mm_per_s": null}}}, "ground_state": {"method": "r²SCAN+rVV10", "program": "dft", "energy_above_hull_meV_per_atom": 102, "magnetic_order": "antiferromagnetic"}, "notes_on_the_results": {"notes": ["At Np the calculation gives a quadrupole coupling eQVzz of ±25.85 mm/s, from Vzz = ±13.2 and η = 0.98, with Vzz in 10²¹ V/m².", "No quadrupole coupling is given as a value, since the f shell may be partly filled, and this calculation can't be relied on for which of its orbitals are filled.", "No hyperfine field is given, since at Np it usually comes mostly from the 5f electrons' orbital moment, which needs spin–orbit coupling."]}, "run_times": {"this_property": ["r²SCAN+rVV10 single point with electric field gradients, with its SCF unconverged (32 atoms, 40 k-points, spin-polarised, 800 eV cutoff): 69 min on 32 vCPUs (Intel Xeon).", "r²SCAN+rVV10 single point with electric field gradients (32 atoms, 40 k-points, spin-polarised, 800 eV cutoff): 34 min on 32 vCPUs (Intel Xeon).", "Together these used 55 vCPU-hours."]}}